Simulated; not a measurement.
{"formula": "V2MoRh", "space_group": "P4/mmm", "property": "Bader charges", "method": {"name": "r²SCAN, with Bader's analysis of the density", "program": "our DFT code", "known_error": "In our tests on over 100 crystals, our DFT code's and VASP's mean charges of an element differed by 0.01 e in the median, and by about 0.3 e at most, in perchlorates, where our DFT code's match a calculation with all the electrons."}, "notes": ["A Bader charge is not an oxidation state: in a salt it's usually smaller, and in an alloy it also counts how the atoms share the space.", "Our own script averages the atoms' charges, and gives any maximum of the density on a bond between two like atoms of a non-metal or metalloid to those atoms.", "Electrons between the atoms, as in an electride, count as an atom's unless the density has a maximum there."], "caution": "The crystal's structure or ground state is in some doubt; see the notes after the results.", "values": {"mean_charges_e": {"V": 0.89, "Mo": -0.58, "Rh": -1.2}, "mean_basin_volumes_Å3": {"V": 10.2, "Mo": 16.9, "Rh": 18.6}}, "structure": {"cell": {"a": 3.039, "c": 6.046}, "sites": [["V", "2g", 0, 0, 0.2419], ["Mo", "1c", 0.5, 0.5, 0], ["Rh", "1d", 0.5, 0.5, 0.5]], "relaxed_in": "r²SCAN", "starting_structure": "a calculated one from the Alexandria database"}, "ground_state": {"method": "r²SCAN", "program": "our DFT code", "energy_above_hull_meV_per_atom": 46, "magnetic_order": "ferrimagnetic", "kind_of_order_is_decided_in_this_method": false}, "notes_on_the_results": {"notes": ["The remaining notes are on the crystal's structure and ground state.", "The magnetic order is undecided, since the lowest states are too close to rank with confidence. DFT often gives a metal weak moments that the real one lacks, so this one's may not be real."]}, "run_times": {"this_property": ["Our DFT code, r²SCAN single point with Bader charges (4 atoms, 3,872 k-points, spin-polarised): 67 s on 4 vCPUs (AMD EPYC)."]}}